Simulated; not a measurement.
{"formula": "Mn3FeP4", "space_group": "Pm", "property": "band gap", "method": {"name": "HSE06, without phonons or spin–orbit coupling", "program": "dft", "known_error": "In our tests HSE06 closed several narrow gaps, of up to 0.3 eV, and an optical one of 0.75 eV. A zero can also be false where the real crystal has a lower symmetry."}, "notes": ["The run keeps the crystal's symmetry, so it could miss a gap that needs orbitals or charges to order.", "The remaining notes are on the crystal's structure and ground state.", "r²SCAN puts the magnetic metals Cr, Fe and Co too low in energy beside many of their compounds, so one that has been made can seem unstable, most of all where that element is among its competing phases.", "r²SCAN can give a metal moments that are too large, or that the real one lacks, and can choose the wrong order."], "caution": "Some of these results are doubtful; see the notes after them.", "structure": {"cell": {"a": 5.198, "b": 3.183, "c": 5.83, "beta": 90.17}, "sites": [["Mn", "1a", 0, 0, 0], ["Mn", "1a", 0.4984, 0, 0.0947], ["Mn", "1b", 0.0085, 0.5, 0.6057], ["Fe", "1b", 0.5082, 0.5, 0.4905], ["P", "1a", 0.3099, 0, 0.7199], ["P", "1a", 0.8126, 0, 0.3755], ["P", "1b", 0.1856, 0.5, 0.2356], ["P", "1b", 0.6943, 0.5, 0.8642]], "relaxed_in": "r²SCAN", "starting_structure": "a calculated one from the Materials Project"}, "values": {"band_gap_eV": 0.0}, "ground_state": {"method": "r²SCAN", "program": "dft", "energy_above_hull_meV_per_atom": 4, "band_gap_eV": 0.0, "magnetic_order": "antiferromagnetic"}, "notes_on_the_results": {"notes": ["The moments change markedly in HSE06: one on Mn is 2.60 μB, against 1.66 μB in r²SCAN.", "In a metal a hybrid usually overstates the moments of d electrons, so the larger moment needn't be the right one."]}, "run_times": {"this_property": ["HSE06 single point with band energies (16 atoms, 108 k-points, bands at 9 k-points, spin-polarised): 15 min on 16 vCPUs (AMD EPYC).", "HSE06 single point (16 atoms, 108 k-points, spin-polarised): 9.9 min on 16 vCPUs (AMD EPYC).", "Together these used 6.7 vCPU-hours."]}}